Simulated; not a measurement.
{"formula": "K6Na14ZnTl18", "space_group": "Pm-3", "property": "Bader charges", "method": {"name": "r²SCAN, with Bader's analysis of the density", "program": "our DFT code", "known_error": "In our tests on over 100 crystals, our DFT code's and VASP's mean charges of an element differed by 0.01 e in the median, and by about 0.3 e at most, in perchlorates, where our DFT code's match a calculation with all the electrons."}, "notes": ["Sites are numbered by element in the order of the structure's list, and are given only where an element's atoms differ by 0.05 e or more.", "A Bader charge is not an oxidation state: in a salt it's usually smaller, and in an alloy it also counts how the atoms share the space.", "Our own script averages the atoms' charges, and gives any maximum of the density on a bond between two like atoms of a non-metal or metalloid to those atoms.", "The values leave out spin–orbit coupling.", "The remaining notes are on the crystal's structure and ground state.", "With spin–orbit coupling a gap in r²SCAN is usually too narrow, so it needn't be nearer the real one than the gap without."], "caution": "The crystal's structure or ground state is in some doubt; see the notes after the results.", "structure": {"cell": {"a": 10.576}, "sites": [["K", "6f", 0.1881, 0, 0.5], ["Na", "6g", 0.3312, 0.5, 0], ["Na", "8i", 0.2809, 0.2809, 0.2809], ["Zn", "1a", 0, 0, 0], ["Tl", "6h", 0.2792, 0.5, 0.5], ["Tl", "12j", 0, 0.1534, 0.2521]], "relaxed_in": "r²SCAN", "starting_structure": "a calculated one from the Materials Project"}, "values": {"mean_charges_e": {"K": 0.71, "Na": 0.76, "Zn": 0.06, "Tl": -0.83}, "charges_of_unlike_sites_e": {"Tl1": -1.02, "Tl2": -0.73}, "mean_basin_volumes_Å3": {"K": 25.1, "Na": 12.4, "Zn": 17.2, "Tl": 46.7}}, "ground_state": {"method": "r²SCAN", "program": "our DFT code", "energy_above_hull_meV_per_atom": 1, "magnetic_order": "none"}, "notes_on_the_results": {"notes": ["The remaining notes are on the crystal's structure and ground state.", "In r²SCAN, a gap as narrow as this crystal's is often half the real one, or less."]}, "run_times": {"this_property": ["Our DFT code, r²SCAN single point with Bader charges (39 atoms, 32 k-points): 17 s on 16 vCPUs (AMD EPYC)."]}}